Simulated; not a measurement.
{"formula": "Zr2CoBi", "space_group": "P2_1/m", "property": "magnetic ordering temperature, exchange couplings and magnons", "method": {"name": "r²SCAN linear response, with a classical Monte Carlo", "program": "The DFT code and UppASD 6.0.2"}, "notes": ["The spins are turned slightly, with all the electrons free to relax, and the energy is mapped on E = −Σ J e·e over pairs of unit vectors, so a positive J favours parallel spins.", "The model leaves out anisotropy, which can hold a collinear order against a small gain.", "The Curie–Weiss temperature is much rougher than an ordering temperature, and can have the wrong sign where couplings compete.", "A coupling's neighbours are the number of such pairs that an atom of its first site has, on average.", "An element's sites are numbered as they come in the structure.", "The values leave out spin–orbit coupling.", "The remaining notes are on the crystal's structure and ground state.", "r²SCAN puts the magnetic metals Cr, Fe and Co too low in energy beside many of their compounds, so one that has been made can seem unstable, most of all where that element is among its competing phases.", "A non-collinear magnetic order, of which none was calculated, may be lower."], "caution": "Some of these results are doubtful; see the notes after them.", "structure": {"cell": {"a": 5.82, "b": 3.831, "c": 7.867, "beta": 107.05}, "sites": [["Zr", "2e", 0.1572, 0.25, 0.4009], ["Zr", "2e", 0.7694, 0.25, 0.9509], ["Co", "2e", 0.1014, 0.25, 0.7904], ["Bi", "2e", 0.6081, 0.25, 0.2888]], "relaxed_in": "r²SCAN", "starting_structure": "a calculated one from the Alexandria database"}, "values": {"neel_temperature_K": null, "mean_field_temperature_K": null, "curie_weiss_temperature_K": -247, "model_keeps_the_order": false, "magnon_bandwidth_meV": null, "mean_spins_with_what_they_induce_μB": {"Co": 0.78}, "chief_couplings": [{"pair": "Co–Co", "distance_Å": 3.83, "neighbours": 2, "spins": "opposed", "J_meV": -28.2}, {"pair": "Co–Co", "distance_Å": 4.27, "neighbours": 2, "spins": "half opposed", "J_meV": -14.1}, {"pair": "Co–Co", "distance_Å": 5.21, "neighbours": 1, "spins": "parallel", "J_meV": -1.6}, {"pair": "Co–Co", "distance_Å": 5.21, "neighbours": 1, "spins": "opposed", "J_meV": -1.0}, {"pair": "Co–Co", "distance_Å": 5.82, "neighbours": 2, "spins": "opposed", "J_meV": -3.4}, {"pair": "Co–Co", "distance_Å": 6.9, "neighbours": 1, "spins": "opposed", "J_meV": 2.6}, {"pair": "Co–Co", "distance_Å": 6.9, "neighbours": 1, "spins": "parallel", "J_meV": 1.9}, {"pair": "Co–Co", "distance_Å": 6.97, "neighbours": 4, "spins": "parallel", "J_meV": 2.5}, {"pair": "Co–Co", "distance_Å": 7.4, "neighbours": 1, "spins": "parallel", "J_meV": 1.3}, {"pair": "Co–Co", "distance_Å": 7.4, "neighbours": 1, "spins": "opposed", "J_meV": 1.0}, {"pair": "Co–Co", "distance_Å": 8.78, "neighbours": 2, "spins": "half opposed", "J_meV": 3.1}]}, "ground_state": {"method": "r²SCAN", "program": "dft", "energy_above_hull_meV_per_atom": 74, "magnetic_order": "antiferromagnetic"}, "notes_on_the_results": {"notes": ["In this calculation it is a metal. The moment on Zr2 (0.17 μB) counts as induced, and not as a spin. Induced moments are by Hirshfeld's partitioning.", "All of one atom's couplings add up to: Co +78.2 meV. In such a sum each counts as positive where it favours this order. The model fades them out between 12 and 24 Å, and each sum is of the faded ones, though the chief couplings are given whole. Pairs that the crystal's symmetry relates have different couplings in this order, which no Heisenberg model on a rigid lattice would give. One cause may be that the order strains the cell, so that the pairs' lengths differ from those listed by up to 0.02 Å. The couplings are therefore averaged for all but the magnons, and then add up to: Co +72.5 meV. In the model, parallel spins lie 68 meV per spin above this order, with the structure held.", "Cooled in UppASD, the model ends in a spiral or canted state, 0.45 meV per spin below this order. That gain is 1.2% of the cooled state's energy. In that state the Co–Co pairs at 4.27 Å that are parallel in this order have a mean cosine of +0.36, and the Co–Co pairs at 4.27 Å that are opposed in this order have a mean cosine of −0.53.", "In a classical Monte Carlo (UppASD) the cooled state orders at 99 K, against 284 K in mean field. Since that state isn't the collinear order that was calculated, neither of its temperatures is given as a value. Couplings from small turns may not hold so far from the calculated order, so they suggest only that turning some spins would lower it. In one direction its order has next to no stiffness, since its layers or chains are hardly coupled or since couplings cancel, and a lone layer or chain of such spins never quite orders. So the Monte Carlo's figure is only an estimate: the temperature at which the order spreads across the finite sample that was simulated, or across one of its layers. Whether and where the real crystal orders would depend on its anisotropy and on quantum fluctuations, which are left out.", "The response is on a k-mesh of 294 points, with a smearing of 0.1 eV.", "A metal's distant couplings converge slowly. In our test on 142 metals of up to 16 atoms, by the force theorem, a k-mesh 1.5 times as fine, with the couplings faded out by 36 Å, changed the mean-field temperature by a median 1%. It changed those stiffnesses and magnon speeds that we would give as values by a median 3%, and one in ten by over 14%, and it reversed the order's stability against small turns in 9 of the metals.", "The remaining notes are on the crystal's structure and ground state.", "Only some starts reach its moments, and DFT often gives such a metal moments that the real one lacks, so this one's may not be real."]}, "run_times": {"this_property": ["r²SCAN single point (16 atoms, 48 k-points, spin-polarised, light settings): 13 s on 16 vCPUs (Intel Xeon).", "r²SCAN single point with exchange couplings (16 atoms, 294 k-points, spin-polarised): 14 min on 16 vCPUs (Intel Xeon).", "UppASD, classical Heisenberg Monte Carlo temperature scan with the model's ground state and spin waves (4 spins and 1,384 couplings per cell, supercells of some thousands of spins): 40 min on 2 vCPUs (AMD EPYC).", "Together these used 5.2 vCPU-hours."]}}